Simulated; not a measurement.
{"formula": "Zr3Pd4Sb4", "space_group": "I-42m", "property": "second-order optical susceptibility", "method": {"name": "r²SCAN perturbation theory to third order, for the electrons at low frequency with the ions held", "program": "The DFT code, with our own scripts for the figures over directions", "known_error": "In our tests on CdTe, ZnGeP₂, GaAs and ZnO, whose gaps in r²SCAN are under 1.5 eV, the largest entries were 1.2, 1.2, 1.35 and 3.2 times those measured with infrared light (ZnO's by Zu et al., arXiv:2304.14532), and a smaller entry was far rougher."}, "notes": ["The response has local fields but no excitons, and keeps r²SCAN's own gap, which is about 0.8 eV on its k-mesh, though a mesh can miss the band edges.", "d is half of χ⁽²⁾, in Voigt's notation with x, y and z along a, b and c. Symmetry, and Kleinman's at low frequency, gives the entries that aren't listed, and all change sign in the inverted crystal.", "A powder's d is Kurtz and Perry's root mean square over orientations, which ignores phase matching. The largest d is a size, without its sign.", "A direction in square brackets is a lattice vector's.", "The values leave out spin–orbit coupling."], "caution": "The crystal's structure or ground state is in some doubt; see the notes after the results.", "values": {"powder_d_pm_per_V": 95.7, "largest_d_with_pump_and_harmonic_polarised_alike_pm_per_V": 131, "light_polarised_for_that_d": "along [221]", "d_pm_per_V": {"d14": -113}, "refractive_indices_for_light_polarised": {"across c": 4.143, "along c": 4.118}, "miller_ratio_pm_per_V": 0.023}, "structure": {"cell": {"a": 6.347, "c": 12.518}, "sites": [["Zr", "2a", 0, 0, 0], ["Zr", "4d", 0, 0.5, 0.25], ["Pd", "8i", 0.2401, 0.2401, 0.1288], ["Sb", "4c", 0, 0.5, 0], ["Sb", "4e", 0, 0, 0.2604]], "relaxed_in": "r²SCAN", "starting_structure": "a calculated one from the Open Quantum Materials Database"}, "ground_state": {"method": "r²SCAN", "program": "dft", "energy_above_hull_meV_per_atom": 0, "magnetic_order": "none"}, "notes_on_the_results": {"notes": ["Miller's ratio is the powder's d over the cube of the mean linear susceptibility. The run bounds its own numerical error at 0.40 pm/V in an entry of d.", "The remaining notes are on the crystal's structure and ground state.", "Without spin–orbit coupling, a narrow gap in r²SCAN of a compound of Sb, Te, Hg or Tl can be too wide as well as too narrow."]}, "run_times": {"this_property": ["r²SCAN DFPT Raman tensors and χ⁽²⁾ with their ground state (11 atoms, 4×4×4 k-mesh, 7×7×7 k-mesh for the density and further k-points of its own for the field's response): 8.0 min on 16 vCPUs (Intel Xeon)."]}}